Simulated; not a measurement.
{"formula": "La2Ru3Ge", "space_group": "R-3m", "property": "electric field gradients and quadrupole couplings", "method": {"name": "r²SCAN", "program": "dft", "known_error": "In our tests on 74 crystals, 83 quadrupole couplings of various elements lay typically 10% from the measured ones, and within 25% four times in five, though small ones can be far off."}, "notes": ["The gradients are for atoms at rest. Vzz is the tensor's principal value of largest size. A coupling is the size of eQVzz/h, for the isotope's tabulated quadrupole moment Q (Stone, IAEA, INDC(NDS)-0833, 2021)."], "caution": "Some of these results are doubtful; see the notes after them.", "structure": {"cell": {"a": 5.7, "c": 12.062}, "sites": [["La", "6c", 0, 0, 0.3676], ["Ru", "9d", 0.5, 0, 0.5], ["Ge", "3a", 0, 0, 0]], "relaxed_in": "r²SCAN", "starting_structure": "a calculated one from the Alexandria database"}, "values": {"sites": {"La": {"Vzz_1e21_V_per_m2": 8.19, "asymmetry": 0.0, "Vzz_axis": "along c (towards a neighbouring La)", "isotope": "139La", "quadrupole_coupling_size_MHz": 40.8, "highest_NQR_line_MHz": 8.74}, "Ru": {"Vzz_1e21_V_per_m2": -8.13, "asymmetry": 0.76, "isotope": "101Ru", "quadrupole_coupling_size_MHz": 90.5, "highest_NQR_line_MHz": 24.9}, "Ge": {"Vzz_1e21_V_per_m2": -6.85, "asymmetry": 0.0, "isotope": "73Ge", "quadrupole_coupling_size_MHz": 32.5, "highest_NQR_line_MHz": 5.41}}}, "ground_state": {"method": "r²SCAN", "program": "dft", "energy_above_hull_meV_per_atom": 73, "magnetic_order": "none"}, "notes_on_the_results": {"notes": ["At Ru and Ge, a coarser mesh of k-points may change the gradient by up to a quarter, or by 0.04 × 10²¹ V/m² where it is small."]}, "run_times": {"this_property": ["r²SCAN single point with electric field gradients (6 atoms, 16×16×16 k-mesh): 15 s on 16 vCPUs (AMD EPYC).", "r²SCAN single point with electric field gradients (6 atoms, 12×12×12 k-mesh): 22 s on 4 vCPUs (AMD EPYC).", "Together these used 5.5 vCPU-minutes."]}}